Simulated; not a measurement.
{"film": "amorphous Ga–Zn oxide (Ga:Zn = 1:5)", "defect": "one added H", "method": "Plane-wave PAW DFT in VASP 6.6.1, with the potentials In_d, Ga_d_GW, Zn, O and H, at 450 eV, in a periodic amorphous cell of about 72 metal atoms, made self-consistent at the one k-point (¼, ¼, ¼). Each run begins with a rough one in PBEsol, which in a charged cell gives a BRMIX warning, as it starts from neutral atoms. Every run is a single point at a structure that r²SCAN relaxed in our DFT code, in a cell that a learned potential had quenched. A defect's structure is a minimum from a search about one site. It needn't be the lowest there, nor its charge the stable one. The cell has one defect for about 100 O, and a uniform background cancels any charge. Its O are matched to the perfect film's by the least movement, which also names any vacant site, and a distance from the defect is from the nearest of that site and its H. r²SCAN and LAK are meta-GGAs, and HSE06 is a screened hybrid. A quadrupole coupling, as NMR sees it, is C_Q = eQV_zz/h, where V_zz is the largest principal value in size of the electric field gradient at the nucleus, with the atoms at rest and no spin. η is that tensor's asymmetry, from 0 to 1, and near 1 the sign of C_Q means little. Q is 2.85783 for ²H, −25.58 for ¹⁷O, 772 for ¹¹⁵In, 107 for ⁷¹Ga and 122 for ⁶⁷Zn, in mb (Pyykkö, Mol. Phys. 116, 1328, 2018), the last good to 8%. The cores are frozen, so their polarisation is left out. The atoms described are any H, any hydroxyl's O, the nearest metal to any H on metal and, where electrons are trapped, the nearby metal or pair of metals whose spheres gain most s electrons in r²SCAN. Beside an H, those must also match the metals that hold the electrons in our DFT code. If that leaves no O or no metal, the most changed one is added, which is that within 4 Å whose 1s level the defect moves most, up or down. In, Ga and Zn count as bonded to O within 2.65, 2.35 and 2.5 Å, and to H within 2.45, 2.2 and 2.25, and H to O within 1.3.", "film's_making": "The film is modelled by 7 cubic, periodic and stoichiometric cells of 150 atoms, with no surface and no hydrogen of their own. A learned potential cooled each from a melt, at 30 K/ps from 1,900 to 700 K, at no pressure. Most compositions were cooled more slowly, but those like this one then tend to crystallise. 1 more of this film's cells was dropped for beginning to crystallise. r²SCAN relaxed the cells to zero pressure, though a cube keeps a shear stress of about 1 GPa, and aged them: it put a vacancy (neutral, and +2) or a proton at each O, or a hydride beside each metal atom, relaxed, undid that and relaxed again, and kept any form that was over 0.04 eV lower with no O–O or metal–metal bond. A wider search can still find lower ones. A sputtered or ALD film isn't made so, and its structure may differ.", "known_errors": "Against PySCF's r²SCAN with all electrons in 11 small molecules, the gradients at In, Ga and Zn were on average 10 to 12% too small with the usual potentials, and 2 to 4% with semicore ones, which free the next s and p shells. With either they were about 4% too small at O, and 3% too large at H. In four cells of amorphous InGaZnO₄, semicore potentials raised In's by 10%, Ga's by 9% and Zn's by 4%. No value here is corrected for that. In five defects' cells with the usual potentials, a cutoff of 600 eV or four k-points moved an element's in r²SCAN by under 1% on average. No larger cell was tried, and no second code has repeated a film.", "lab_check": "Against seven measured couplings of Zn, Ga and O in crystalline oxides and hydroxides, r²SCAN's median miss was 20%, which misses our bar of 15%, LAK's 20% and HSE06's 18%. r²SCAN's were 20 to 26% too small at three Ga, 43% at the one Zn, and up to 17% too large at three O. With semicore potentials, which we tried afterwards, its median miss was 18%. We found none at In or H, or in a film.", "series": "Quadrupole couplings: added H atoms in amorphous Ga–Zn oxide (Ga:Zn = 1:5)", "cell": {"name": "cell 1, site 86", "atoms_with_no_defect": "Ga12 Zn60 O78", "side_Å": 12.43, "film's_density_g/cm³": 5.27}, "charge": "+1", "hydrogen_is": "a hydroxyl", "atoms_within_4_Å_of_the_defect_or_described_below,_by_their_numbers_in_this_cell,_xyz_in_Å": "H 150: 0.00 0.00 0.00; O 82: 0.52 0.68 -0.46; O 79: -1.13 -1.80 0.34; Zn 42: 2.21 -0.25 -1.00; Zn 58: -0.40 -2.05 -1.37; Zn 54: -0.55 0.98 -2.25; Zn 43: -1.26 -0.81 2.07; Zn 28: 1.08 2.18 0.95; O 86: -2.22 1.04 -1.23; Ga 0: -2.01 1.92 0.36; O 109: 1.12 0.96 2.44; O 89: -1.94 0.96 1.90; Zn 33: 1.88 -0.80 2.26; O 144: -0.56 -0.82 -2.92; O 99: 1.61 -2.03 -1.74; O 94: 2.85 -1.13 0.61; O 120: -0.59 3.14 0.42; O 134: 0.30 -1.65 2.94; O 127: 3.13 1.26 -1.75; O 128: -0.09 2.73 -2.80; Zn 51: 2.75 -2.85 -0.26; Ga 6: -2.03 -3.24 1.07", "nuclei": [{"nucleus": "²H of atom 150", "is": "a hydroxyl's H", "neighbours_(and_how_many_O_each_metal_has)": "nearest O at 0.972 and 2.16 Å; its O has Zn at 2.00 Å (4 O), Zn at 2.11 Å (4 O), Zn at 2.14 Å (4 O)", "C_Q_MHz": {"r²SCAN": 0.28, "LAK": 0.28, "HSE06": 0.281}, "η": {"r²SCAN": 0.02, "LAK": 0.02, "HSE06": 0.02}}, {"nucleus": "¹⁷O of atom 82", "is": "a hydroxyl's O", "neighbours_(and_how_many_O_each_metal_has)": "Zn at 2.00 Å (4 O), Zn at 2.11 Å (4 O), Zn at 2.14 Å (4 O); H at 0.972 Å", "from_the_defect_Å": 0.97, "in_the_perfect_film": "Zn at 1.95 Å (4 O), Zn at 2.02 Å (4 O), Zn at 2.02 Å (4 O), Zn at 2.07 Å (4 O)", "moved_from_there_Å": 0.28, "in_the_perfect_film_in_r²SCAN": {"C_Q_MHz": -1.66, "η": 0.45}, "C_Q_MHz": {"r²SCAN": -6.54, "LAK": -6.9, "HSE06": -6.57}, "η": {"r²SCAN": 0.12, "LAK": 0.1, "HSE06": 0.12}}, {"nucleus": "⁶⁷Zn of atom 43", "is": "the most changed metal within 4 Å", "neighbours": "O at 1.91, 1.97, 2.00 and 2.13 Å; nearest metal Ga at 2.74 Å", "from_the_defect_Å": 2.55, "in_the_perfect_film": "O at 1.93, 1.97, 2.00 and 2.07 Å; nearest metal Zn at 2.82 Å", "moved_from_there_Å": 1.12, "in_the_perfect_film_in_r²SCAN": {"C_Q_MHz": 13.4, "η": 0.72}, "C_Q_MHz": {"r²SCAN": -22.3, "LAK": -22.5, "HSE06": -23.1}, "η": {"r²SCAN": 0.91, "LAK": 0.91, "HSE06": 0.88}}], "other_atoms_within_4_Å": {"columns": "the atom (and its neighbours), its distance from the defect in Å, C_Q in MHz in the perfect film in r²SCAN, the same here in r²SCAN, LAK and HSE06, and η here in r²SCAN", "rows": ["O 79 (GaZn2) 2.16 3.86 5.19 4.72 5.42 0.25", "Zn 42 (4 O) 2.44 14.8 -18.2 -18.6 -19.2 0.35", "Zn 58 (4 O) 2.49 -24.1 -21.4 -21.7 -22.2 0.63", "Zn 54 (4 O) 2.52 -13.0 -25.1 -25.4 -26.6 0.93", "Zn 28 (4 O) 2.62 20.8 28.5 29.1 29.3 0.22", "O 86 (Ga2Zn) 2.74 5.37 5.09 4.65 5.29 0.59", "Ga 0 (4 O) 2.80 11.6 8.8 8.9 9.0 0.89", "O 109 (GaZn2) 2.85 4.33 4.53 4.20 4.75 0.60", "O 89 (Ga2Zn) 2.88 5.49 5.84 5.43 6.04 0.10", "Zn 33 (4 O) 3.05 -18.9 -18.4 -18.5 -19.2 0.75", "O 144 (Zn4) 3.08 1.90 1.95 1.89 1.97 0.26", "O 99 (Zn5) 3.12 -1.69 -2.04 -1.97 -2.12 0.69", "O 94 (Zn4) 3.12 0.92 -0.31 -0.21 -0.38 0.78", "O 120 (GaZn3) 3.22 -2.02 -2.02 -1.93 -2.10 0.96", "O 134 (Zn4) 3.38 1.40 -1.99 -1.98 -1.99 0.62", "O 127 (Zn4) 3.80 0.87 1.31 1.29 1.29 0.60", "O 128 (Zn4) 3.91 -2.76 -2.56 -2.43 -2.65 0.65", "Zn 51 (4 O) 3.96 23.7 24.1 24.4 24.5 0.39", "Ga 6 (4 O) 3.97 14.4 -12.1 -12.0 -12.7 0.85"]}, "run_times": ["r²SCAN ground state, with core levels and field gradients, in VASP, 2 runs (150 to 151 atoms): 291 to 434 s each on 16 vCPUs (AMD EPYC, Intel Xeon).", "LAK ground state, with core levels and field gradients, in VASP (151 atoms): 552 s on 16 vCPUs (AMD EPYC).", "HSE06 ground state, with core levels and field gradients, in VASP (151 atoms): 2,530 s on 16 vCPUs (AMD EPYC)."]}